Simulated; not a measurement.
{"formula": "Co3O4", "space_group": "Fd-3m", "property": "the thermal expansion, the Grüneisen parameter, and the volume and bulk modulus when warm", "method": {"name": "quasi-harmonic phonons, starting from the crystal as relaxed in r²SCAN+U (U = 2.3 eV on Co)", "program": "The DFT code; the learned potential PET-OMat", "settings": {"functional": "r2SCAN+U", "axes": false}, "run_in": "r²SCAN+U", "by_quantity": ["bulk modulus: r²SCAN+U, Reuss's bound at 300 K", "Grüneisen parameter, linear thermal expansion: r²SCAN+U, quasi-harmonic to first order, at 300 K", "heat capacity: r²SCAN+U, quasi-harmonic to first order, at constant pressure, with the electrons' part, if any, at 300 K", "mean linear thermal expansion: r²SCAN+U, quasi-harmonic to first order"], "in_general": "Phonons at a few wavevectors are calculated with the crystal pulled and pushed, after relaxing it in the chosen functional. Grüneisen's relation gives the expansion, at the volume of 0 K. Further anharmonicity and magnetic disorder are left out. For 50 simple crystals at 300 K, PBEsol and r²SCAN were typically 5–10% off measurement, and one time in ten a quarter off (Adachi, 2009; Corruccini and Gniewek, 1961; others). The DFT code gives the forces and stresses. Our own scripts take the compliance and the phonons by finite differences, and sum over the modes. Learned potentials, on structures that they relaxed, usually guide the choice of wavevectors and swelling.", "caveats": ["Learned potentials only chose its wavevectors and screened its stability.", "This first-order formula was chosen here over the full quasi-harmonic one because it matched measured expansions better, and this crystal may have been among those compared."]}, "caution": "Some of these results are doubtful; see the notes after them.", "structure": {"origin_choice": 2, "cell": {"a": 8.084}, "sites": [["Co", "8a", 0.125, 0.125, 0.125], ["Co", "16d", 0.5, 0.5, 0.5], ["O", "32e", 0.2639, 0.2639, 0.2639]], "relaxed_in": "r²SCAN+U (U = 2.3 eV on Co)", "starting_structure": "a measured one from the Crystallography Open Database"}, "values": {"mean_linear_thermal_expansion_at_300_K_by_r²SCAN+U_in_10⁻⁶/K": 6.8, "mean_linear_thermal_expansion_from_300_to_1000_K_by_r²SCAN+U_in_10⁻⁶/K": 9.0, "mean_Grüneisen_parameter_at_300_K_by_r²SCAN+U": 1.42, "thermal_pressure_coefficient_at_300_K_by_r²SCAN+U_in_MPa/K": 4.31, "Reuss_bulk_modulus_at_300_K_by_r²SCAN+U_in_GPa": "207.7 (and 220.0 at 0 K without vibrations)", "heat_capacity_at_constant_pressure_at_300_K_by_r²SCAN+U_in_J/(K·mol_of_atoms)": 17.5, "volume_at_300_K_with_vibrations_by_r²SCAN+U_in_Å³_per_atom": "9.56 (and 9.44 without them)", "mean_linear_thermal_expansion_at_300_K_in_the_full_quasi-harmonic_approximation_by_r²SCAN+U_in_10⁻⁶/K": 7.0, "share_of_the_positive_part_of_the_expansion_at_300_K_that_modes_with_a_negative_Grüneisen_parameter_cancel_by_r²SCAN+U_in_%": 0}, "notes_on_the_results": {"notes": ["Thermal expansion, quasi-harmonic to first order, in the DFT code with r²SCAN+U. The phonons are frozen waves at one special wavevector, in a supercell of 56 atoms, with the crystal pulled and pushed by up to 0.8%. As a check, a set that samples the zone more coarsely (one special wavevector, in a supercell of 28 atoms) gives a mean coefficient of 6.7 × 10⁻⁶/K and a mean Grüneisen parameter of 1.40. Both sets were chosen by the learned potential PET-OMat, which gives 4.4 × 10⁻⁶/K for the mean coefficient, on a structure that the potential relaxed and DFT didn't.", "At 300 K the mean linear coefficient is 6.8 × 10⁻⁶/K. The mean coefficient is 4.6 at 200 K, 8.0 at 400 K, 8.7 at 500 K, 9.4 at 700 K, 9.8 at 1000 K and 9.9 at 1300 K, and averages 9.0 from 300 to 1000 K. The modes and the stiffness are kept as at 0 K, so a real crystal's coefficient usually rises further when hot. At 100 K these wavevectors give 1.6, which may be far off, since they stand poorly for the lowest modes.", "At 300 K the coefficient is the mean Grüneisen parameter, 1.42, times the heat capacity, 3.03 J/(K cm³), over three times the bulk modulus, 210.5 GPa by Reuss's bound, all at the volume that zero-point motion gives at 0 K. The first two multiply to the thermal pressure coefficient, by which the pressure rises at fixed volume: 4.31 MPa/K. The full quasi-harmonic approximation, which lets the crystal soften as it swells and here, as a simplification, takes each frequency as a straight line in the strain, gives 7.0 × 10⁻⁶/K, and in insulators tends to overshoot.", "The lowest third of the modes, at 218 cm⁻¹ on average and with 81% of their kinetic energy on Co, have a Grüneisen parameter of 1.15, and add 2.4 × 10⁻⁶/K to the mean coefficient. For the middle third (463 cm⁻¹, 66% on O) those are 1.62 and 2.5, and for the highest (615 cm⁻¹, 87% on O) 1.65 and 1.9. In the coarser set of wavevectors the parameters differ from these by up to 0.42, and the frequencies by up to 1%. Modes with a negative Grüneisen parameter cancel under 1% of what the rest adds. In the coarser set that share is 2%.", "Zero-point motion changes the static crystal's volume by +0.99%, and warming to 300 K by a further +0.29%, which makes 9.56 Å³ per atom. That takes the bulk modulus from the static crystal's 220.0 GPa to 207.7. The heat capacity at 300 K is 17.4 J/(K·mol of atoms) at constant volume, and 17.5 at constant pressure.", "The calculated modes' frequencies follow, in cm⁻¹ at the volume of 0 K, with each one's Grüneisen parameter under an even pressure in brackets. At L: 99 (4.52), 112 (−0.19), 154 (0.56), 154 (0.57), 196 (0.92), 219 (1.15), 222 (1.02), 222 (1.27), 222 (−0.02), 257 (1.71), 292 (1.13), 294 (1.15), 301 (1.27), 308 (0.93), 311 (0.71), 382 (1.11), 383 (1.12), 433 (1.28), 462 (2.62), 476 (2.00), 485 (2.02), 491 (1.87), 493 (1.89), 496 (1.64), 499 (2.05), 508 (1.41), 529 (1.82), 533 (1.63), 550 (1.67), 553 (1.54), 555 (1.79), 556 (1.47), 569 (1.96), 590 (1.48), 622 (1.93), 624 (1.96), 636 (1.69), 639 (1.66), 647 (1.40), 670 (1.47), 689 (1.69), 715 (1.27).", "In DFT the crystal is stable at the wavevectors that were calculated, near the volume that zero-point motion gives it, and hasn't been tested elsewhere. It is stable throughout the zone in the learned potential PET-OMat, on a structure that the potential relaxed and DFT didn't. Left out are defects, melting and other changes of phase, and any anharmonicity beyond the modes' shift with strain. The spins keep their order at 0 K, so what its loss does to the volume, which makes Invar and other magnets shrink, is left out too."], "on_the_method": {"caveats": ["The modes and the stiffness are kept as at 0 K, so a real crystal's coefficient usually rises further when hot. At 100 K these wavevectors give 1.6, which may be far off, since they stand poorly for the lowest modes."]}}, "run_times": {"this_calculation": ["The learned potential PET-OMat, relaxation, and quasi-harmonic phonons in supercells (14-atom unit cell): 86 s on 4 vCPUs (AMD EPYC).", "r²SCAN+U single point, 37 runs (spin-polarised): from 28 s (28 atoms, 108 k-points) to 20 min (56 atoms, 48 k-points) on 16 vCPUs, summing to 4.3 h.", "r²SCAN+U single point, 21 runs (spin-polarised): from 11 min (28 atoms, 96 k-points) to 32 min (56 atoms, 48 k-points) on 32 vCPUs, summing to 6.9 h.", "r²SCAN+U single point, with its SCF unconverged, 39 runs (spin-polarised): from 7.0 min (28 atoms, 96 k-points) to 95 min (56 atoms, 48 k-points) on 16 vCPUs, summing to 27 h.", "Together these used 723 vCPU-hours."]}}